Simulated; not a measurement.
{"formula": "PbS", "space_group": "Fm-3m", "property": "the elastic constants, and the bulk, shear and Young's moduli", "method": {"name": "small strains, starting from the crystal as relaxed in BEEF-vdW", "program": "VASP 6.6.1", "run_in": "BEEF-vdW", "as_run": ["VASP strained the relaxed crystal, in BEEF-vdW."], "in_general": "The cell is strained slightly along each independent direction, its atoms are relaxed, and the elastic constants are read from the stresses, in the ground state's own method and magnetic order. The moduli are Hill's means for a dense polycrystal at 0 K. They say how a perfect crystal gives at first, and nothing of when it yields or breaks. Our DFT code, VASP or ABINIT gives the forces and stresses, and our own scripts fit the constants to them. Outside our DFT code they also relax the atoms, and they correct VASP's stress for its cutoff."}, "notes": ["VASP strained the relaxed crystal, in BEEF-vdW."], "values": {"bulk_modulus_in_GPa": 50, "shear_modulus_in_GPa": 29, "Young's_modulus_in_GPa": 73}, "structure": {"cell": {"a": 6.059}, "sites": [["Pb", "4a", 0, 0, 0], ["S", "4b", 0.5, 0.5, 0.5]], "relaxed_in": "BEEF-vdW", "starting_structure": "a measured one from the Crystallography Open Database"}, "notes_on_the_results": {"notes": ["Elastic constants in GPa (atoms relaxed under strains of about 1%): C₁₁ = 118, C₁₂ = 16.4, C₄₄ = 19.7.", "A polycrystal, by Hill's mean: bulk modulus 50.4 GPa, shear modulus 29.2 GPa, Young's modulus 73.3 GPa, Poisson's ratio 0.26."]}, "run_times": {"this_calculation": ["The learned potential PET-OMat, finite-difference Hessian to precondition DFT's relaxation, 2 runs (2 atoms): 1 s each on 4 vCPUs (AMD EPYC).", "VASP, BEEF-vdW relaxation in a fixed cell for the elastic constants, 2 runs (2 atoms, 7×7×7 k-mesh, 1 step): 24 to 26 s each on 16 vCPUs (AMD EPYC).", "Together these used 13 vCPU-minutes."]}}